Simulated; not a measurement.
{"formula": "Sr2PdAg3Zn4", "space_group": "P-4m2", "property": "plasma frequency and Fermi velocity", "method": {"name": "r²SCAN", "program": "The DFT code and BoltzTraP2 26.3.1", "known_error": "In our tests on 28 metals, its plasma frequencies missed the measured ones by 13% in the median and were mostly too high, most of all in the magnets Fe and FeSn, at 1.7 and 2.6 times the measured."}, "notes": ["BoltzTraP2 interpolated the bands from 605 irreducible k-points. The sums over the Fermi surface are at 300 K, without spin–orbit coupling. The plasma frequency is Drude's, unscreened. All electrons are taken to have one mean free path λ, which isn't calculated. Correlations that make electrons heavier are left out."], "values": {"plasma_frequency_eV": 5.33, "rms_fermi_velocity_1e5_m_per_s": 7.27, "resistivity_times_mean_free_path_1e-16_ohm_m2": 13.3, "lowest_plasma_frequency_eV": 4.11, "highest_plasma_frequency_eV": 5.85, "resistivity_times_mean_free_path_along_best_axis_1e-16_ohm_m2": 10.9, "resistivity_times_mean_free_path_along_worst_axis_1e-16_ohm_m2": 24.2}, "structure": {"cell": {"a": 4.539, "c": 10.277}, "sites": [["Sr", "2g", 0, 0.5, 0.2429], ["Pd", "1a", 0, 0, 0], ["Ag", "1b", 0.5, 0.5, 0], ["Ag", "2g", 0, 0.5, 0.6289], ["Zn", "1c", 0.5, 0.5, 0.5], ["Zn", "1d", 0, 0, 0.5], ["Zn", "2g", 0, 0.5, 0.8815]], "relaxed_in": "r²SCAN", "starting_structure": "a calculated one from the Alexandria database"}, "ground_state": {"method": "r²SCAN", "program": "dft", "energy_above_hull_meV_per_atom": 57, "magnetic_order": "none"}, "notes_on_the_results": {"notes": ["The plasma frequency is 5.85 eV in the ab plane and 4.11 along c, with a root mean square of 5.33. On their own k-mesh, these sums have 0.44 states per eV and atom at the Fermi level.", "The resistivity times λ is 10.9 × 10⁻¹⁶ Ω m² in the ab plane and 24.2 along c, with a harmonic mean of 13.3."]}, "run_times": {"this_property": ["r²SCAN single point with band energies (10 atoms, 216 k-points, bands at 50 k-points): 19 s on 4 vCPUs (AMD EPYC).", "r²SCAN single point with band energies, 6 runs (10 atoms, 216 k-points): from 12 s (bands at 105 k-points) to 37 s (bands at 320 k-points) on 16 vCPUs, summing to 2.7 min.", "BoltzTraP2, band interpolation and Boltzmann transport, 4 runs (10 atoms, 9 bands): from 9 s (50 irreducible k-points) to 10 s (605 irreducible k-points) on 4 vCPUs (Intel Xeon), summing to 38 s.", "Together these used 47 vCPU-minutes."]}}